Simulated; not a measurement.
{"formula": "Fe3Zn", "space_group": "Cmmm", "property": "magnetic ground state among collinear orders", "method": {"name": "r²SCAN", "program": "dft", "known_error": "On metals of V to Ni other than oxides and halides in our tests, it told rightly whether a magnet has a net moment or is an antiferromagnet in 82 of 96, made strong magnets' net moments 14% too large on average, and gave moments to 13 of 22 that have no magnetic order. Its competing phases and elements may have used any of our builds. Put on one zero, their energies agreed within 0.13 meV per atom in nine of ten, but about one magnetic run in fifty ended in another state."}, "notes": ["The moments are spins alone, and a site's is that within a sphere whose radius is about 0.4 of its atom's shortest bond.", "A label such as Fe1 counts that element's sites, in the structure's order.", "r²SCAN puts the magnetic metals Cr, Fe and Co too low in energy beside many of their compounds, so one that has been made can seem unstable, most of all where that element is among its competing phases.", "Plain r²SCAN's moments in the antiferromagnetic metals that we tested were about right where the measured ones are large, but 1 to 2 μB too high where those are about 2 μB or less. Plain r²SCAN also gives moments, small or large, to many metals that have no magnetic order."], "caution": "Some of these results are doubtful; see the notes after them.", "structure": {"cell": {"a": 2.942, "b": 4.034, "c": 8.215}, "sites": [["Fe", "2a", 0, 0, 0], ["Fe", "4l", 0, 0.5, 0.2437], ["Zn", "2d", 0, 0, 0.5]], "relaxed_in": "r²SCAN", "starting_structure": "a calculated one from the Materials Project"}, "values": {"magnetic_order": "antiferromagnetic", "kind_of_order_is_decided_in_this_method": false, "net_moment_μB_per_formula_unit": 0.0, "site_moments_μB": {"Fe1": [2.8, -2.8], "Fe2": [2.82, -2.82]}, "list_of_orders": [{"order": "the ground state's order (spins opposed in none of the Fe1–Fe1 pairs at 2.49 Å, none of the Fe1–Fe2 pairs at 2.50 Å and all of the Fe2–Fe2 pairs at 4.18 Å)", "energy_meV_per_magnetic_atom": -1.2}, {"order": "parallel spins", "energy_meV_per_magnetic_atom": 0}, {"order": "spins opposed in none of the Fe1–Fe1 pairs at 2.49 Å, half of the Fe1–Fe2 pairs at 2.50 Å and all of the Fe2–Fe2 pairs at 4.18 Å", "energy_meV_per_magnetic_atom": 117}, {"order": "spins opposed in all of the Fe1–Fe1 pairs at 2.49 Å, none of the Fe1–Fe2 pairs at 2.50 Å and none of the Fe2–Fe2 pairs at 4.18 Å", "energy_meV_per_magnetic_atom": 404}]}, "ground_state": {"method": "r²SCAN", "program": "dft", "energy_above_hull_meV_per_atom": 10}, "notes_on_the_results": {"notes": ["By their coarse meshes of k-points, the list's energies can be several meV off.", "The magnetic order is undecided, since the lowest states are too close to rank with confidence. One of them has a net moment of 8.0 μB per formula unit, and the values are for another. Spins are parallel out to 4.09 Å, and opposed in all of the Fe2–Fe2 pairs at 4.21 Å and in none at 4.72 Å. The spins form (001) layers 2.0 to 4.2 Å apart, three up and three down.", "This is the lowest state found from 15 collinear starts. The list's distances and energies, per Fe, are from rougher runs with fewer k-points, on the structure relaxed from parallel spins. With the two compared states relaxed and with the full k-points, this state lies 2.3 meV per Fe below parallel spins. The list leaves out further states, from +177 up."]}}